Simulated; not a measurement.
{"formula": "Ni6CuZn", "space_group": "P-6m2", "property": "magnetic ground state among collinear orders", "method": {"name": "r²SCAN", "program": "dft", "known_error": "On metals of V to Ni other than oxides and halides in our tests, it told rightly whether a magnet has a net moment or is an antiferromagnet in 82 of 96, made strong magnets' net moments 14% too large on average, and gave moments to 13 of 22 that have no magnetic order. Its competing phases and elements may have used any of our builds. Put on one zero, their energies agreed within 0.13 meV per atom in nine of ten, but about one magnetic run in fifty ended in another state."}, "notes": ["The moments are spins alone, and a site's is that within a sphere whose radius is about 0.4 of its atom's shortest bond.", "A label such as Ni1 counts that element's sites, in the structure's order.", "Moments that are too large can reverse the polarisation's sign, as they do in iron.", "In our tests r²SCAN made most magnetic metals' net moments too large, a few by over half. A weak moment can be several times too large, and even a large one may not be real."], "caution": "Some of these results are doubtful; see the notes after them.", "structure": {"cell": {"a": 4.968, "c": 4.069}, "sites": [["Ni", "3j", 0.5029, 0.4971, 0], ["Ni", "3k", 0.8325, 0.1675, 0.5], ["Cu", "1a", 0, 0, 0], ["Zn", "1d", "1/3", "2/3", 0.5]], "relaxed_in": "r²SCAN", "starting_structure": "a calculated one from the Alexandria database"}, "values": {"magnetic_order": "ferromagnetic", "kind_of_order_is_decided_in_this_method": true, "net_moment_μB_per_formula_unit": 3.25, "magnetisation_T": 0.44, "site_moments_μB": {"Ni1": 0.61, "Ni2": 0.59}, "spin_polarisation_at_fermi_level_percent": -48, "list_of_orders": [{"order": "parallel spins", "energy_meV_per_magnetic_atom": 0}, {"order": "spins opposed in none of the Ni1–Ni1 pairs at 2.44 Å, none of the Ni1–Ni2 pairs at 2.48 Å and 2/3 of the Ni2–Ni2 pairs at 2.50 Å", "energy_meV_per_magnetic_atom": 32}, {"order": "spins opposed in none of the Ni1–Ni1 pairs at 2.44 Å, half of the Ni1–Ni2 pairs at 2.48 Å and none of the Ni2–Ni2 pairs at 2.50 Å (0.4 μB on Ni)", "energy_meV_per_magnetic_atom": 44}]}, "ground_state": {"method": "r²SCAN", "program": "dft", "energy_above_hull_meV_per_atom": 49}, "notes_on_the_results": {"notes": ["By their coarse meshes of k-points, the list's energies can be several meV off.", "The polarisation is averaged over about 0.1 eV, and is negative since it favours the minority spin.", "This is the lowest state found from 11 collinear starts. The list's distances and energies, per Ni, are from rougher runs with fewer k-points, on the structure relaxed from parallel spins. With the two compared states relaxed and with the full k-points, the best other state lies 29 meV per Ni higher. The list leaves out further states, from +52 up."]}}